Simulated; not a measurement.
{"formula": "K2SnF6", "space_group": "P-3m1", "property": "relaxed structure and formation energy", "method": {"name": "r²SCAN", "program": "dft", "known_error": "On oxides and halides in our tests, it missed measured formation enthalpies by 0.07 eV per atom and volumes by 1% on average. Its competing phases and elements may have used any of our builds. Put on one zero, their energies agreed within 0.13 meV per atom in nine of ten, but about one magnetic run in fifty ended in another state."}, "notes": ["A learned potential took the relaxation's first steps, and DFT finished it. No distortion of lower symmetry was looked for, except any that an order of spins or orbitals brings, so the crystal may be unstable against one.", "The values with spin–orbit coupling rest on a further run, with no atom moved. All the others leave it out.", "The hull is built from a list of measured and predicted phases of these elements, in the same method. Most of those were relaxed by a learned potential and then loosely by DFT, which in a few left the potential's cell as it was.", "The formation energy is relative to bcc K, grey Sn and F₂ molecules.", "The relaxed crystal is itself among the listed phases, one from the Materials Project.", "The gap of a halide in r²SCAN is typically 25 to 35% too narrow, by our tests."], "structure": {"cell": {"a": 5.858, "c": 4.615}, "sites": [["K", "2d", "1/3", "2/3", 0.3012], ["Sn", "1a", 0, 0, 0], ["F", "6i", 0.1631, 0.8369, 0.7669]], "relaxed_in": "r²SCAN", "before_relaxation": {"source": "a calculated one from the Materials Project", "space_group": "P-3m1", "cell": {"a": 5.856, "c": 4.582}, "sites": [["K", "2d", "1/3", "2/3", 0.3002], ["Sn", "1a", 0, 0, 0], ["F", "6i", 0.1639, 0.8361, 0.7652]]}}, "values": {"formation_energy_eV_per_atom": -2.989, "energy_above_hull_meV_per_atom": 0, "cohesive_energy_eV_per_atom": 4.13, "band_gap_eV": 6.43, "gap_is_direct": true, "least_direct_gap_eV": 6.43, "density_g_per_cm3": 3.76, "volume_Å3_per_atom": 15.24, "magnetic_order": "none", "formation_energy_with_spin_orbit_eV_per_atom": -2.986, "band_gap_with_spin_orbit_eV": 6.43, "least_direct_gap_with_spin_orbit_eV": 6.43, "dimensions_of_bonding": 3, "is_polar": false, "nearest_neighbours_Å": {"Sn–F": 1.97, "K–F": 2.76}, "neighbours": {"K": "12 F (3 at 2.76, 6 at 2.95 and 3 at 3.01 Å) [KF₁₂ anticuboctahedron]", "Sn": "6 F at 1.97 Å [SnF₆ octahedron, angles 87 to 93°]", "F": "1 Sn at 1.97 Å and 4 K (1 at 2.76, 2 at 2.95 and 1 at 3.01 Å)"}, "shortest_distances_of_other_pairs_Å": {"K–Sn": 3.66, "K–K": 3.85}, "lowest_mixture_of_other_formulas": [{"formula": "K3SnF7", "space_group": "P4/mbm", "share_of_atoms": 0.611, "formation_energy_eV_per_atom": -2.948, "structure_is_by_analogy": true}, {"formula": "KSnF5", "space_group": "P-1", "share_of_atoms": 0.389, "formation_energy_eV_per_atom": -2.879, "structure_is_from": "our own calculations"}], "energy_above_that_mixture_meV_per_atom": -68}, "notes_on_the_results": {"notes": ["Learned potentials relaxed some other structures of this formula and put them higher, and DFT didn't calculate them, so one may still be lower. The nearest are in space groups P4_2/mnm, P6_3mc and P-31m, and are estimated to lie about 20, 25 and 30 meV per atom higher.", "No moments survive from a start with parallel spins.", "The band gap is direct, at Γ. The valence bands are as high at a point near k = (0, 0.24, 0.33), to within 0.01 eV. Here k is in the reciprocal axes of the conventional cell."]}, "run_times": {"relaxation_and_ground_state": ["r²SCAN single point, 3 runs (9 atoms): from 4 s (60 k-points) to 20 s (80 k-points, spin-polarised) on 4 vCPUs, summing to 35 s.", "r²SCAN relaxation (9 atoms, 80 k-points, 5 steps): 9 s on 4 vCPUs (Intel Xeon 6975P-C).", "r²SCAN single point with band energies (9 atoms, 80 k-points, bands at 68 k-points): 3 s on 16 vCPUs (AMD EPYC).", "r²SCAN single point with band energies (9 atoms, 80 k-points, bands at 15 k-points): 5 s on 4 vCPUs (Intel Xeon 6975P-C).", "r²SCAN+SOC single point with band energies (9 atoms, 60 k-points, bands at 10 k-points): 3 s on one H100 GPU.", "Together these used 4.1 vCPU-minutes and 3 s of an H100."]}}